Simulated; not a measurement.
{"material": "amorphous SiO₂/largely crystalline HfO₂ with an oxide layer of 75% Sc and 25% Ba", "family": "dipole layers between amorphous silica and largely crystalline hafnia", "design": {"dopant": "Ba", "codopant": "Sc", "share": 75}, "added_cations_1e14_per_cm2": {"Ba": 1.81, "Sc": 5.44}, "method": "Learned potentials made this structure. NEP89 quenched the two films, and PET-MAD relaxed them, and then, with every mass set to 25 u, melted the middle of the stack at 5000 K, held it at 3200 K for 4.5 ps, cooled it to 1400 K in 9 ps and then to 100 K, and relaxed it. r²SCAN at 500 eV (PAW, Γ point, dipole correction) then relaxed it for up to 12 steps, towards 0.12 eV/Å. Atoms tagged 0 stayed where the potentials put them, and those tagged 2 moved as one body. The undoped stacks' and crystalline oxides' values were calculated beforehand in the DFT code, with the same PAW files. A threshold shift is the vacuum step of a blank, which is the same stack with a layer of HfO₂, less this stack's.", "check_against_measurements": "This method missed its check: for six elements, differences between mean shifts were 0.32 V off, where 0.25 was allowed and predicting no change gives 0.44. That supports a large change's direction, and not its size. The other quantities are unchecked. No measured shift was compared for Ba. Measured with Sc alone, in other stacks: −0.05 V for a whole film of its oxide, with fixed charge taken out (Adachi et al., ECS Transactions 11(4), 157, 2007).", "limits": "There is no silicon channel, gate metal or fixed charge, and the layer was put at the interface by hand. The potentials have no explicit long-range electrostatics. PET-MAD's energies favour large dipoles more than r²SCAN's do, so it probably exaggerates differences between layers. The slab's free faces can set its gap. The melt's height is fixed by an assumed volume for each oxide, which the added thickness mostly repeats.", "note": "This is one small glass. Its step scatters from glass to glass by 0.6 to 1.2 V, depending on the layer, so only the mean of many is a prediction. A state's shares are as the DFT code divides it among the atoms, and another division would give other shares.", "zero_of_the_shifts": "The blank only adds HfO₂ to HfO₂, which should shift nothing, yet its vacuum step lies 0.26 ± 0.05 V from that of the stack with no layer, for an unknown cause. So the zero of these shifts is unsure by about that much, and those from the blank were mostly more negative than the measured ones.", "threshold_shift_of_all_cells_V": {"mean": -0.555, "standard_error": 0.081, "cells": 128, "mean_from_the_stack_with_no_layer": -0.291}, "r2SCAN": {"vacuum_step_hafnia_less_silica_eV": -1.492, "slab_gap_eV": 4.37, "highest_filled_state_shares": {"Si": 0.04, "O": 0.96, "Hf": 0.0, "Sc": 0.0, "Ba": 0.0}, "lowest_empty_state_shares": {"Si": 0.0, "O": 0.39, "Hf": 0.56, "Sc": 0.05, "Ba": 0.0}, "threshold_shift_V": -0.292, "largest_force_left_eV_per_angstrom": 0.107, "dopants": {"Ba": {"effective_coordination_number": 5.85, "oxygen_bond_angstrom": 2.716, "share_of_its_oxygens_on_Si": 0.54, "share_of_its_oxygens_on_Hf": 0.46}, "Sc": {"effective_coordination_number": 4.96, "oxygen_bond_angstrom": 2.068, "share_of_its_oxygens_on_Si": 0.32, "share_of_its_oxygens_on_Hf": 0.79}}, "Si_O_Si_bridges": 44, "oxygens_on_one_Si": 9, "O_O_bonds": 0}, "structure_from_the_learned_potentials": {"cell_angstrom": [10.5, 10.5, 29.0], "elements": "Si Si Si O O Si O Si O O O O O Si O Si O Si O O O Si O O Si O O O O O Si Si Si O Si Si O Si O O O O Si O Si O O O O O Si Si O O O Si Si O O O Si O O Si O O O O O O O O O O Hf O Hf Hf Hf O O Hf O O O O O O Hf Hf O Hf Hf O O Hf Hf O O Hf Hf Hf O O O Hf O Hf O Hf Hf O O O O O Hf O O Hf O O O O O O O O O O Hf O O O O O Hf O O Hf O O O Hf O Sc O O O O O Sc O Sc Sc Sc Ba O Ba O O Sc O", "tags": "0111111110000101010111011111001000110011111001111100000000010000100101112111222211211221122121221212212121112212111211221111212112112221212222211111111111111111111", "positions_angstrom": [[6.223, 4.49, 6.553], [6.093, 4.437, 9.623], [8.338, 2.566, 10.721], [3.77, 2.669, 12.306], [2.835, 3.536, 18.234], [1.348, 5.675, 10.69], [0.992, 4.943, 9.309], [2.815, 5.902, 16.414], [0.839, 9.684, 16.296], [4.187, 0.811, 5.902], [7.568, 8.087, 6.004], [6.368, 3.982, 8.08], [7.666, 4.291, 5.805], [5.035, 6.813, 12.771], [9.73, 7.758, 7.485], [4.694, 1.349, 12.017], [4.166, 2.169, 8.096], [7.593, 1.34, 13.264], [9.373, 4.705, 7.739], [8.649, 2.263, 12.33], [2.205, 9.405, 13.825], [3.175, 9.264, 12.559], [4.89, 8.663, 6.357], [2.106, 7.084, 15.613], [9.489, 7.276, 11.569], [6.147, 5.997, 9.872], [8.372, 7.198, 10.416], [6.622, 9.227, 10.454], [3.679, 10.112, 8.196], [10.27, 10.38, 7.212], [7.269, 10.306, 9.424], [9.988, 9.17, 8.226], [6.169, 7.696, 6.813], [6.127, 0.39, 8.377], [6.758, 7.533, 10.093], [3.876, 4.171, 11.641], [9.416, 6.224, 5.455], [9.2, 7.764, 5.95], [9.67, 3.166, 10.01], [2.363, 4.731, 11.506], [3.749, 7.765, 12.456], [10.49, 8.57, 11.244], [1.364, 8.585, 10.342], [8.571, 9.499, 8.903], [10.389, 3.931, 8.752], [6.25, 7.374, 11.852], [7.901, 1.128, 10.147], [7.172, 3.652, 10.557], [2.015, 7.109, 10.315], [9.621, 8.636, 18.117], [9.216, 4.729, 6.109], [3.746, 9.859, 6.576], [6.428, 7.874, 8.436], [5.076, 3.48, 5.947], [2.205, 9.547, 6.035], [0.645, 10.102, 5.879], [0.906, 2.618, 6.21], [0.977, 9.071, 8.846], [0.717, 1.18, 5.407], [4.625, 3.998, 10.221], [3.995, 2.358, 6.476], [5.842, 6.102, 6.514], [2.51, 2.918, 6.084], [4.596, 0.791, 8.858], [4.593, 1.022, 10.441], [0.59, 2.769, 7.83], [10.373, 3.712, 5.533], [2.322, 9.601, 11.184], [10.183, 8.895, 5.184], [8.956, 7.512, 13.072], [6.136, 1.687, 12.642], [4.656, 5.248, 12.591], [9.746, 4.593, 21.994], [6.117, 6.139, 18.248], [7.824, 4.868, 18.008], [4.56, 3.229, 20.013], [0.997, 0.458, 22.287], [6.246, 8.366, 23.384], [2.742, 3.119, 23.386], [6.246, 9.84, 21.994], [9.572, 0.752, 18.001], [9.798, 2.093, 19.651], [6.245, 1.867, 21.801], [0.994, 0.706, 20.002], [6.237, 0.9, 17.936], [4.494, 1.823, 23.759], [0.995, 1.828, 23.759], [6.372, 8.713, 18.066], [6.29, 2.176, 19.645], [9.745, 3.121, 23.386], [2.747, 9.843, 22.0], [9.674, 7.274, 19.688], [6.242, 3.118, 23.386], [9.812, 5.764, 18.166], [0.996, 7.076, 23.76], [9.748, 8.37, 23.388], [4.572, 9.885, 18.235], [2.746, 1.87, 21.801], [2.674, 8.919, 18.125], [4.495, 0.456, 22.286], [4.493, 5.704, 22.279], [6.096, 7.353, 16.287], [6.248, 7.116, 21.797], [4.385, 6.037, 20.173], [7.991, 1.823, 23.757], [0.819, 9.875, 18.31], [4.483, 0.698, 20.003], [2.832, 2.08, 19.714], [7.996, 7.073, 23.753], [0.995, 5.709, 22.283], [6.287, 7.419, 19.771], [0.991, 4.27, 23.812], [8.121, 3.254, 19.514], [2.708, 1.001, 17.857], [8.141, 3.358, 16.662], [4.494, 4.264, 23.807], [1.041, 4.65, 18.59], [1.017, 5.98, 20.162], [9.751, 1.872, 21.802], [2.746, 8.368, 23.386], [2.561, 6.131, 18.097], [4.548, 9.066, 16.345], [4.507, 8.533, 19.778], [7.98, 0.766, 20.132], [7.994, 4.265, 23.808], [7.968, 5.969, 20.055], [9.748, 9.842, 21.999], [1.929, 4.553, 16.183], [0.03, 3.067, 17.83], [6.244, 4.59, 21.994], [2.712, 7.47, 19.713], [8.004, 8.508, 20.053], [4.497, 7.071, 23.753], [2.744, 7.12, 21.799], [9.756, 7.122, 21.8], [7.475, 8.557, 15.414], [7.994, 5.705, 22.281], [0.923, 8.465, 19.859], [2.742, 4.592, 21.997], [7.995, 0.454, 22.286], [4.498, 9.513, 23.811], [7.994, 9.514, 23.812], [0.998, 9.518, 23.816], [2.511, 2.53, 16.401], [10.491, 5.976, 11.536], [6.29, 2.319, 16.358], [5.613, 7.204, 14.231], [8.06, 10.315, 13.046], [6.048, 3.564, 18.002], [4.412, 5.802, 16.393], [7.656, 6.063, 16.361], [7.272, 8.506, 13.48], [4.258, 10.461, 12.736], [4.53, 4.785, 18.602], [9.615, 2.082, 16.366], [8.006, 9.895, 18.587], [9.81, 7.293, 15.725], [7.729, 1.666, 14.848], [0.234, 0.383, 13.229], [0.874, 1.958, 15.333], [1.023, 3.275, 20.078], [2.598, 8.975, 15.791], [4.351, 2.347, 15.79]]}, "structure_after_r2SCAN": {"cell_angstrom": [10.5, 10.5, 29.0], "elements": "Si Si Si O O Si O Si O O O O O Si O Si O Si O O O Si O O Si O O O O O Si Si Si O Si Si O Si O O O O Si O Si O O O O O Si Si O O O Si Si O O O Si O O Si O O O O O O O O O O Hf O Hf Hf Hf O O Hf O O O O O O Hf Hf O Hf Hf O O Hf Hf O O Hf Hf Hf O O O Hf O Hf O Hf Hf O O O O O Hf O O Hf O O O O O O O O O O Hf O O O O O Hf O O Hf O O O Hf O Sc O O O O O Sc O Sc Sc Sc Ba O Ba O O Sc O", "tags": "0111111110000101010111011111001000110011111001111100000000010000100101112111222211211221122121221212212121112212111211221111212112112221212222211111111111111111111", "positions_angstrom": [[6.223, 4.49, 6.553], [6.037, 4.441, 9.61], [8.298, 2.6, 10.698], [3.701, 2.648, 12.272], [2.544, 3.567, 18.04], [1.297, 5.669, 10.702], [0.979, 4.948, 9.307], [2.544, 5.922, 16.202], [0.554, 9.689, 16.095], [4.187, 0.811, 5.902], [7.568, 8.087, 6.004], [6.368, 3.982, 8.08], [7.666, 4.291, 5.805], [4.935, 6.804, 12.685], [9.73, 7.758, 7.485], [4.641, 1.34, 11.998], [4.166, 2.169, 8.096], [7.531, 1.357, 13.194], [9.373, 4.705, 7.739], [8.585, 2.315, 12.31], [2.103, 9.483, 13.715], [3.128, 9.282, 12.512], [4.89, 8.663, 6.357], [1.872, 7.115, 15.385], [9.431, 7.279, 11.535], [6.062, 6.0, 9.837], [8.321, 7.165, 10.384], [6.624, 9.237, 10.45], [3.679, 10.112, 8.196], [10.27, 10.38, 7.212], [7.272, 10.314, 9.422], [9.988, 9.17, 8.226], [6.169, 7.696, 6.813], [6.127, 0.39, 8.377], [6.714, 7.526, 10.074], [3.804, 4.146, 11.603], [9.416, 6.224, 5.455], [9.2, 7.764, 5.95], [9.644, 3.182, 9.999], [2.284, 4.696, 11.517], [3.649, 7.766, 12.424], [10.453, 8.555, 11.206], [1.344, 8.567, 10.332], [8.571, 9.499, 8.903], [10.389, 3.931, 8.752], [6.144, 7.384, 11.775], [7.89, 1.152, 10.126], [7.121, 3.673, 10.55], [1.984, 7.089, 10.322], [9.338, 8.648, 17.916], [9.216, 4.729, 6.109], [3.746, 9.859, 6.576], [6.428, 7.874, 8.436], [5.076, 3.48, 5.947], [2.205, 9.547, 6.035], [0.645, 10.102, 5.879], [0.906, 2.618, 6.21], [0.977, 9.071, 8.846], [0.717, 1.18, 5.407], [4.561, 3.984, 10.185], [3.995, 2.358, 6.476], [5.842, 6.102, 6.514], [2.51, 2.918, 6.084], [4.596, 0.791, 8.858], [4.551, 1.007, 10.431], [0.59, 2.769, 7.83], [10.373, 3.712, 5.533], [2.313, 9.608, 11.117], [10.183, 8.895, 5.184], [8.835, 7.553, 13.004], [6.081, 1.721, 12.583], [4.59, 5.235, 12.524], [9.439, 4.594, 21.779], [5.827, 6.173, 18.05], [7.539, 4.899, 17.818], [4.27, 3.24, 19.803], [0.69, 0.459, 22.072], [5.939, 8.368, 23.169], [2.435, 3.121, 23.172], [5.939, 9.842, 21.78], [9.285, 0.77, 17.796], [9.513, 2.112, 19.438], [5.938, 1.869, 21.587], [0.699, 0.72, 19.786], [5.947, 0.934, 17.741], [4.187, 1.825, 23.544], [0.689, 1.83, 23.545], [6.087, 8.756, 17.903], [6.012, 2.196, 19.442], [9.439, 3.123, 23.172], [2.44, 9.844, 21.786], [9.393, 7.289, 19.483], [5.936, 3.12, 23.171], [9.528, 5.778, 17.975], [0.689, 7.078, 23.545], [9.442, 8.372, 23.174], [4.296, 9.91, 18.059], [2.439, 1.872, 21.586], [2.393, 8.95, 17.93], [4.189, 0.458, 22.071], [4.186, 5.706, 22.065], [5.874, 7.402, 16.141], [5.942, 7.118, 21.582], [4.075, 6.043, 19.957], [7.685, 1.825, 23.543], [0.52, 9.892, 18.104], [4.176, 0.707, 19.801], [2.54, 2.1, 19.505], [7.69, 7.075, 23.538], [0.688, 5.711, 22.069], [6.002, 7.443, 19.575], [0.685, 4.272, 23.598], [7.838, 3.264, 19.321], [2.43, 1.027, 17.648], [7.865, 3.401, 16.494], [4.187, 4.266, 23.593], [0.751, 4.666, 18.392], [0.727, 5.996, 19.956], [9.445, 1.874, 21.588], [2.44, 8.37, 23.172], [2.242, 6.171, 17.87], [4.302, 9.096, 16.168], [4.216, 8.545, 19.586], [7.675, 0.774, 19.923], [7.687, 4.267, 23.594], [7.67, 5.977, 19.852], [9.441, 9.844, 21.785], [1.653, 4.578, 15.968], [-0.254, 3.085, 17.638], [5.938, 4.592, 21.78], [2.423, 7.487, 19.504], [7.728, 8.518, 19.849], [4.19, 7.073, 23.538], [2.438, 7.121, 21.585], [9.45, 7.124, 21.586], [7.264, 8.641, 15.31], [7.688, 5.706, 22.067], [0.633, 8.48, 19.651], [2.436, 4.594, 21.783], [7.689, 0.456, 22.072], [4.191, 9.515, 23.596], [7.687, 9.516, 23.597], [0.691, 9.52, 23.602], [2.254, 2.565, 16.203], [10.433, 5.977, 11.532], [6.04, 2.354, 16.182], [5.512, 7.197, 14.128], [8.008, 10.345, 12.948], [5.776, 3.592, 17.814], [4.14, 5.817, 16.21], [7.412, 6.103, 16.191], [7.137, 8.566, 13.369], [4.254, 10.437, 12.717], [4.244, 4.798, 18.384], [9.338, 2.102, 16.158], [7.727, 9.913, 18.37], [9.604, 7.284, 15.579], [7.606, 1.643, 14.779], [0.15, 0.433, 13.083], [0.631, 1.97, 15.154], [0.731, 3.296, 19.886], [2.352, 8.997, 15.666], [4.097, 2.4, 15.609]]}, "run_times": ["melt and quench of 2 cells with the learned potential PET-MAD, 64 runs (163 atoms): 2,089 to 5,390 s each on 4 vCPUs (AMD EPYC, Intel Xeon).", "r²SCAN relaxation, 128 runs (163 atoms): 116 to 1,160 s each on 16 vCPUs (AMD EPYC, Intel Xeon).", "HSE06 single point, 4 runs (163 atoms): 442 to 1,558 s each on 16 vCPUs (AMD EPYC, Intel Xeon)."]}